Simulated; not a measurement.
{"formula": "V2RuPd6", "space_group": "C2/m", "property": "relaxed structure and formation energy", "method": {"name": "r²SCAN", "program": "dft", "known_error": "On magnetic metals in our tests, it missed measured formation enthalpies by 0.08 eV per atom and volumes by 2% on average. Its competing phases and elements may have used any of our builds. Put on one zero, their energies agreed within 0.13 meV per atom in nine of ten, but about one magnetic run in fifty ended in another state."}, "notes": ["A learned potential took the relaxation's first steps, and DFT finished it. No distortion of lower symmetry was looked for, except any that an order of spins or orbitals brings, so the crystal may be unstable against one.", "The hull is built from a list of measured and predicted phases of these elements, in the same method. Most of those were relaxed by a learned potential and then loosely by DFT, which in a few left the potential's cell as it was.", "In our tests the cohesive energies of 22 transition metals missed by 0.4 eV per atom on average, and a compound carries its elements' errors in proportion.", "The states at the Fermi level are averaged over about 0.1 eV.", "A label such as Pd1 counts that element's sites, in the structure's order.", "The formation energy is relative to bcc V, hcp Ru and fcc Pd (ferromagnetic in r²SCAN, unlike the real metal; the moments lower that metal by about 10 meV per Pd atom).", "Our list of phases has no other structure of this formula, so none was compared.", "The calculation leaves out spin–orbit coupling, which is strong on Ru, and can change or remove the moments, and with them the order and any gap.", "r²SCAN can give a metal moments that are too large, or that the real one lacks, and can choose the wrong order."], "structure": {"cell": {"a": 11.823, "b": 3.776, "c": 6.159, "beta": 108.55}, "sites": [["V", "4i", 0.4448, 0, 0.6887], ["Ru", "2a", 0, 0, 0], ["Pd", "4i", 0.1058, 0, 0.6612], ["Pd", "4i", 0.2177, 0, 0.3348], ["Pd", "4i", 0.3363, 0, 1.0009]], "relaxed_in": "r²SCAN", "before_relaxation": {"source": "a calculated one from the Alexandria database", "space_group": "C2/m", "cell": {"a": 11.855, "b": 3.793, "c": 6.183, "beta": 108.31}, "sites": [["V", "4i", 0.4451, 0, 0.6888], ["Ru", "2a", 0, 0, 0], ["Pd", "4i", 0.1038, 0, 0.6601], ["Pd", "4i", 0.2165, 0, 0.3359], ["Pd", "4i", 0.3377, 0, 1]]}}, "values": {"formation_energy_eV_per_atom": -0.187, "energy_above_hull_meV_per_atom": 61, "cohesive_energy_eV_per_atom": 4.66, "band_gap_eV": 0.0, "states_at_fermi_level_per_eV_per_atom": 0.9, "unenhanced_sommerfeld_coefficient_mJ_per_K2_per_mol_of_atoms": 2.13, "density_g_per_cm3": 10.72, "volume_Å3_per_atom": 14.48, "magnetic_order": "ferrimagnetic", "kind_of_order_is_decided_in_this_method": true, "net_moment_μB_per_formula_unit": 1.95, "dimensions_of_bonding": 3, "is_polar": false, "nearest_neighbours_Å": {"V–Ru": 2.62, "V–Pd": 2.63, "Pd–Pd": 2.65}, "neighbours": {"V": "2 Ru at 2.62 Å, 9 Pd at 2.63 to 2.87 Å and 1 V at 3.01 Å [cuboctahedron]", "Ru": "4 V at 2.62 Å and 8 Pd (4 at 2.71, 2 at 2.74 and 2 at 2.75 Å) [cuboctahedron]", "Pd1": "7 Pd at 2.65 to 2.86 Å, 4 V (2 at 2.72 and 2 at 2.78 Å) and 1 Ru at 2.75 Å [cuboctahedron]", "Pd2": "3 V (2 at 2.67 and 1 at 2.87 Å), 8 Pd at 2.70 to 2.83 Å and 1 Ru at 2.74 Å [cuboctahedron]", "Pd3": "2 V at 2.63 and 2.68 Å, 2 Ru at 2.71 Å and 8 Pd at 2.72 to 2.86 Å [cuboctahedron]"}, "shortest_distances_of_other_pairs_Å": {"Ru–Ru": 3.78}, "lowest_mixture_of_other_formulas": [{"formula": "VPd5", "space_group": "Cmmm", "share_of_atoms": 0.6, "formation_energy_eV_per_atom": -0.224, "structure_is_from": "Alexandria"}, {"formula": "VPd3", "space_group": "I4/mmm", "share_of_atoms": 0.222, "formation_energy_eV_per_atom": -0.278, "structure_is_from": "the Materials Project"}, {"formula": "V3Ru5", "space_group": "Pbam", "share_of_atoms": 0.178, "formation_energy_eV_per_atom": -0.29, "structure_is_by_analogy": true}], "energy_above_that_mixture_meV_per_atom": 61}, "run_times": {"relaxation_and_ground_state": ["The learned potential PET-OMat, first guess at the structure, which DFT may not use (9 atoms): 10 s on 4 vCPUs (AMD EPYC).", "r²SCAN single point (9 atoms, 72 k-points, spin-polarised): 39 s on 4 vCPUs (AMD EPYC).", "r²SCAN relaxation, 4 runs: from 11 s (9 atoms, 288 k-points, 6 steps) to 36 s (18 atoms, 150 k-points, spin-polarised, 7 steps) on 16 vCPUs (AMD EPYC), summing to 96 s.", "r²SCAN single point, 2 runs (9 atoms, light settings): 13 s (270 k-points) and 24 s (240 k-points, spin-polarised) on 4 vCPUs (AMD EPYC).", "r²SCAN single point, 18 runs (spin-polarised): from 10 s (9 atoms, 270 k-points, light settings) to 48 s (18 atoms, 400 k-points) on 16 vCPUs (AMD EPYC), summing to 7.2 min.", "r²SCAN single point with band energies (9 atoms, 800 k-points, bands at 465 k-points, spin-polarised): 38 s on 16 vCPUs (AMD EPYC).", "Together these used 2.6 vCPU-hours."]}}